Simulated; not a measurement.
{"formula": "PtAl4Ge", "space_group": "P4/mmm", "property": "relaxed structure and formation energy", "method": {"name": "r²SCAN", "program": "dft", "known_error": "On alloys and other crystals with few anions or none in our tests, it missed measured formation enthalpies by 0.05 eV per atom and volumes by 1.5% on average. Its competing phases and elements may have used any of our builds. Put on one zero, their energies agreed within 0.13 meV per atom in nine of ten, but about one magnetic run in fifty ended in another state."}, "notes": ["A learned potential took the relaxation's first steps, and DFT finished it. No distortion of lower symmetry was looked for, except any that an order of spins or orbitals brings, so the crystal may be unstable against one.", "The values with spin–orbit coupling rest on a further run, with no atom moved. All the others leave it out.", "The hull is built from a list of measured and predicted phases of these elements, in the same method. Most of those were relaxed by a learned potential and then loosely by DFT, which in a few left the potential's cell as it was.", "In our tests the cohesive energies of 22 transition metals missed by 0.4 eV per atom on average, and a compound carries its elements' errors in proportion.", "The states at the Fermi level are averaged over about 0.1 eV.", "The formation energy is relative to fcc Pt, fcc Al and diamond Ge.", "Our list of phases has no other structure of this formula, so none was compared."], "structure": {"cell": {"a": 4.255, "c": 5.904}, "sites": [["Pt", "1a", 0, 0, 0], ["Al", "4i", 0, 0.5, 0.2324], ["Ge", "1d", 0.5, 0.5, 0.5]], "relaxed_in": "r²SCAN", "before_relaxation": {"source": "a guess, made by putting other elements into another crystal's structure, and relaxing or resizing it with learned potentials", "space_group": "P4/mmm", "cell": {"a": 4.244, "c": 5.873}, "sites": [["Pt", "1a", 0, 0, 0], ["Al", "4i", 0, 0.5, 0.2368], ["Ge", "1d", 0.5, 0.5, 0.5]]}}, "values": {"formation_energy_eV_per_atom": -0.507, "energy_above_hull_meV_per_atom": 0, "cohesive_energy_eV_per_atom": 4.49, "band_gap_eV": 0.0, "states_at_fermi_level_per_eV_per_atom": 0.2, "unenhanced_sommerfeld_coefficient_mJ_per_K2_per_mol_of_atoms": 0.46, "density_g_per_cm3": 5.84, "volume_Å3_per_atom": 17.81, "magnetic_order": "none", "formation_energy_with_spin_orbit_eV_per_atom": -0.509, "band_gap_with_spin_orbit_eV": 0.0, "states_at_fermi_level_with_spin_orbit_per_eV_per_atom": 0.2, "dimensions_of_bonding": 3, "is_polar": false, "nearest_neighbours_Å": {"Pt–Al": 2.53, "Al–Ge": 2.65}, "neighbours": {"Pt": "8 Al at 2.53 Å [cube]", "Al": "2 Pt at 2.53 Å, 2 Ge at 2.65 Å and 6 Al (1 at 2.74, 4 at 3.01 and 1 at 3.16 Å)", "Ge": "8 Al at 2.65 Å [cube]"}, "lowest_mixture_of_other_formulas": [{"formula": "Pt8Al21", "space_group": "I4_1/a", "share_of_atoms": 0.604, "formation_energy_eV_per_atom": -0.809, "structure_is_from": "the Materials Project"}, {"formula": "Al", "share_of_atoms": 0.229}, {"formula": "Ge", "share_of_atoms": 0.167}], "energy_above_that_mixture_meV_per_atom": -18}, "notes_on_the_results": {"notes": ["The relaxed crystal is itself among the listed phases, one built by analogy with a form of PtCuAl₄.", "No moments survive from a start with parallel spins."]}, "run_times": {"relaxation_and_ground_state": ["The learned potential PET-MAD, first guess at the structure, which DFT may not use (6 atoms): 8 s on 4 vCPUs (AMD EPYC).", "r²SCAN single point, 4 runs (6 atoms): from 6 s (294 k-points, light settings) to 12 s (96 k-points, spin-polarised) on 4 vCPUs (AMD EPYC), summing to 35 s.", "r²SCAN relaxation (6 atoms, 360 k-points, 5 steps): 13 s on 4 vCPUs (AMD EPYC).", "r²SCAN relaxation (6 atoms, 768 k-points, 5 steps): 7 s on 16 vCPUs (AMD EPYC).", "r²SCAN single point with band energies (6 atoms, 392 k-points, bands at 207 k-points): 12 s on 4 vCPUs (AMD EPYC).", "r²SCAN single point with density of states (6 atoms, 245 k-points, 1,960-point k-mesh for the density of states): 9 s on 4 vCPUs (AMD EPYC).", "r²SCAN+SOC single point with density of states (6 atoms, 245 k-points, 1,960-point k-mesh for the density of states): 11 s on 16 vCPUs (AMD EPYC).", "Together these used 9.9 vCPU-minutes."]}}